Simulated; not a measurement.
{"formula": "NaBiSe2", "space_group": "R-3m", "property": "electric field gradients and quadrupole couplings", "method": {"name": "r²SCAN+rVV10", "program": "dft", "known_error": "In our tests on 74 crystals, 83 quadrupole couplings of various elements lay typically 10% from the measured ones, and within 25% four times in five, though small ones can be far off."}, "notes": ["The gradients are for atoms at rest. Vzz is the tensor's principal value of largest size. A coupling is the size of eQVzz/h, for the isotope's tabulated quadrupole moment Q (Stone, IAEA, INDC(NDS)-0833, 2021, and for Bi arXiv:2503.19488). The gradients are calculated with harder PAW data than usual, which can change the gradients at elements other than Bi by about a tenth.", "Spin–orbit coupling is left out, which can move the gradients at and beside Bi. In our tests it moved some heavy elements' by next to nothing, and Bi's in Bi₂Se₃ by over half.", "The remaining notes are on the crystal's structure and ground state.", "Without spin–orbit coupling, the gap in r²SCAN+rVV10 of a compound of Pb, Bi or Po can be far wider than the real one, as it is in PbTe and Bi₂Te₃.", "With spin–orbit coupling a gap in r²SCAN+rVV10 is usually too narrow, so it needn't be nearer the real one than the gap without."], "caution": "The crystal's structure or ground state is in some doubt; see the notes after the results.", "values": {"sites": {"Na": {"Vzz_1e21_V_per_m2": -0.093, "asymmetry": 0.0, "isotope": "23Na", "quadrupole_coupling_size_MHz": 0.233, "highest_NQR_line_MHz": 0.117}, "Bi": {"Vzz_1e21_V_per_m2": 2.39, "asymmetry": 0.0, "Vzz_axis": "along c", "isotope": "209Bi", "quadrupole_coupling_size_MHz": 24.4, "highest_NQR_line_MHz": 4.06}, "Se": {"Vzz_1e21_V_per_m2": 0.197, "asymmetry": 0.0}}}, "structure": {"cell": {"a": 4.177, "c": 20.964}, "sites": [["Na", "3a", 0, 0, 0], ["Bi", "3b", 0, 0, 0.5], ["Se", "6c", 0, 0, 0.2475]], "relaxed_in": "r²SCAN+rVV10", "starting_structure": "a calculated one from the Materials Project"}, "ground_state": {"method": "r²SCAN+rVV10", "program": "dft", "energy_above_hull_meV_per_atom": 0, "magnetic_order": "none"}, "notes_on_the_results": {"notes": ["By Löwdin's projections, Bi's p orbital along the axis of Vzz holds 0.75 electrons, and the two across it 0.75 each on average. These counts move charge from anions to cations, so they compare only between sites with like neighbours, and to about 0.03 electron. In our tests an imbalance of under 0.2 electron followed the gradient poorly.", "The remaining notes are on the crystal's structure and ground state.", "Learned potentials relaxed some other structures of this formula and put them higher, and DFT didn't calculate them, so one may still be lower."]}, "run_times": {"this_property": ["r²SCAN+rVV10 single point with electric field gradients (4 atoms, 392 k-points, 800 eV cutoff): 31 s on 4 vCPUs (Intel Xeon).", "r²SCAN+rVV10 single point (4 atoms, 392 k-points): 8 s on 4 vCPUs (AMD EPYC).", "Together these used 2.6 vCPU-minutes."]}}